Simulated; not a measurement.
{"material": "amorphous Fe₈₆P₁₄", "nominal_atomic_percent": {"Fe": 86.0, "P": 14.0}, "how_its_cells_were_made": "The learned potential PET-OMat-S 1.0 cooled 4 melts of about 100 atoms (starting temperature 1500 to 1700 K) at 16 to 19 K/ps, with its pressure corrected to DFT's, to 45% of their starting temperature, and then to 300 K in a few ps. VASP, in r²SCAN at one k-point, with collinear spin from a ferromagnetic start, then relaxed each glass's atoms and volume at 0 K. So fast a quench leaves more disorder than a real glass has, and the composition may really crystallise or unmix.", "cell": "Number 3 of 4. One cell's values scatter about the glass's.", "atoms_in_the_cell": {"Fe": 86, "P": 14}, "structure": {"method": "A learned potential's quench, relaxed in r²SCAN by VASP.", "cubic_cell_side_angstrom": 10.622, "positions_angstrom": {"Fe": [[3.38, 8.37, 8.84], [4.01, 10.47, 5.12], [10.24, 4.37, 5.71], [1.9, 2.21, 4.8], [3.79, 4.0, 8.27], [5.94, 5.86, 0.52], [1.09, 7.39, 8.65], [5.66, 10.04, 1.26], [10.07, 9.26, 10.3], [10.62, 2.09, 7.03], [7.36, 7.94, 0.04], [7.49, 3.97, 1.47], [3.94, 10.48, 7.82], [0.13, 8.34, 5.11], [6.16, 1.28, 5.5], [4.62, 1.88, 9.27], [6.68, 3.62, 9.8], [8.82, 4.87, 10.23], [8.6, 3.2, 8.08], [0.95, 6.4, 6.29], [3.38, 6.1, 9.97], [9.26, 7.14, 6.74], [9.8, 0.73, 8.94], [7.9, 10.38, 10.46], [0.3, 3.87, 3.4], [7.97, 9.22, 2.1], [5.94, 7.7, 2.36], [2.53, 7.58, 4.67], [2.26, 1.81, 8.67], [8.98, 2.6, 2.72], [5.74, 5.03, 2.82], [8.05, 2.78, 5.65], [2.2, 4.91, 4.44], [1.6, 5.57, 1.93], [3.67, 6.74, 2.42], [6.92, 1.23, 8.25], [4.06, 1.99, 6.66], [10.17, 9.45, 3.09], [7.25, 1.1, 1.95], [1.93, 0.57, 6.64], [2.12, 8.79, 6.73], [1.82, 10.0, 4.1], [8.47, 0.57, 4.0], [2.45, 3.19, 2.3], [5.6, 7.59, 8.69], [0.19, 3.23, 9.22], [6.06, 4.19, 5.12], [3.06, 0.89, 2.5], [10.22, 7.45, 1.29], [5.69, 9.92, 9.43], [0.52, 5.7, 10.42], [4.56, 8.19, 6.45], [0.93, 1.27, 0.11], [5.54, 5.81, 6.83], [8.05, 9.13, 8.38], [2.29, 3.78, 10.47], [10.34, 9.26, 7.45], [6.12, 3.45, 7.46], [4.67, 8.05, 0.32], [10.54, 0.12, 5.35], [4.19, 2.72, 4.12], [6.78, 6.84, 4.6], [0.09, 3.3, 1.03], [9.59, 0.5, 1.37], [1.74, 3.75, 6.79], [3.38, 10.23, 10.57], [1.3, 9.91, 1.42], [7.56, 6.05, 8.57], [2.09, 7.9, 0.37], [6.38, 9.78, 4.03], [6.65, 2.72, 3.51], [8.29, 9.14, 5.5], [6.24, 9.86, 6.84], [10.08, 5.24, 8.04], [7.94, 5.15, 6.36], [5.06, 2.89, 1.45], [8.68, 2.27, 10.5], [0.61, 1.31, 2.9], [4.44, 6.03, 4.71], [7.94, 6.46, 2.06], [1.52, 9.99, 9.02], [3.56, 9.16, 2.41], [3.17, 6.31, 7.12], [8.59, 0.57, 6.74], [10.6, 6.28, 3.88], [8.26, 4.81, 3.88]], "P": [[8.78, 7.68, 3.83], [5.22, 0.89, 3.18], [1.46, 7.94, 2.69], [1.76, 5.08, 8.6], [3.9, 4.2, 5.98], [7.0, 7.6, 6.83], [3.17, 1.81, 0.4], [10.09, 2.22, 4.75], [3.82, 4.86, 1.31], [5.41, 5.3, 9.01], [9.75, 5.14, 1.86], [9.42, 7.22, 9.32], [4.7, 8.23, 4.18], [6.4, 1.46, 10.56]]}}, "density": {"method": "The volume that VASP's r²SCAN gave after the learned potential's quench.", "known_error": "Against 31 measured amorphous metals it was 3% high on average, and its root-mean-square error in a change was 9%.", "g_per_cm3": 7.26}}